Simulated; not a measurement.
{"formula": "CsInI4", "space_group": "P2_1/c", "property": "band gap under pressure", "method": {"name": "r²SCAN+rVV10, from cells of slightly less and more volume with the shape and atoms relaxed, at 0 K", "program": "dft", "known_error": "In our tests of r²SCAN on nine mostly stiff crystals without moments, the gap's dE/d ln V was on average 1.0 eV from the measured one and its dE/dP 7 meV per GPa, though a soft crystal's error per GPa can be many times that."}, "notes": ["The slopes leave out spin–orbit coupling, which can change them.", "The remaining notes are on the crystal's structure and ground state.", "The gap of a halide in r²SCAN+rVV10 is typically 25 to 35% too narrow, by our tests.", "With spin–orbit coupling a gap in r²SCAN+rVV10 is usually too narrow, so it needn't be nearer the real one than the gap without."], "caution": "The crystal's structure or ground state is in some doubt; see the notes after the results.", "values": {"gap_slope_with_pressure_meV_per_GPa": -111, "gap_slope_with_log_volume_eV": 1.15, "least_direct_gap_slope_with_log_volume_eV": 1.34, "hydrostatic_bulk_modulus_GPa": 10.3}, "structure": {"cell": {"a": 7.273, "b": 18.591, "c": 8.446, "beta": 105.59}, "sites": [["Cs", "4e", 0.1861, 0.132, 0.2914], ["In", "4e", 0.188, 0.6273, 0.7957], ["I", "4e", 0.1971, 0.1555, 0.7935], ["I", "4e", 0.276, 0.5482, 0.0803], ["I", "4e", 0.2752, 0.5466, 0.5569], ["I", "4e", 0.3594, 0.7418, 0.3563]], "relaxed_in": "r²SCAN+rVV10", "starting_structure": "a measured one from the Crystallography Open Database"}, "ground_state": {"method": "r²SCAN+rVV10", "program": "dft", "energy_above_hull_meV_per_atom": 0, "band_gap_eV": 2.56, "band_gap_with_spin_orbit_eV": 2.42, "magnetic_order": "none"}, "notes_on_the_results": {"notes": ["With 2% less and more volume (steps of 0.02 in ln V), and the shape and atoms relaxed, the pressure changes by +0.22 and −0.19 GPa, which is a bulk modulus of 10.3 GPa. Each 1% of volume changes a by 0.40%, b by 0.29% and c by 0.34%, and the angles too.", "The r²SCAN+rVV10 gap changes by −27 meV when squeezed and by +20 meV when stretched, so dE/d ln V is 1.15 eV and dE/dP is −111.4 meV per GPa.", "The least direct gap changes by −27 meV when squeezed and by +27 meV when stretched, so its dE/d ln V is 1.34 eV and its dE/dP is −130.2 meV per GPa.", "The remaining notes are on the crystal's structure and ground state.", "The ground state's band edges weren't searched for again with spin–orbit coupling, so its gap with that may be too wide."]}, "run_times": {"this_property": ["r²SCAN+rVV10 relaxation in a fixed cell, 7 runs (24 atoms, 40 k-points): from 27 s (1 step) to 96 s (4 steps) on 16 vCPUs, summing to 7.8 min.", "r²SCAN+rVV10 single point with band energies, 3 runs (24 atoms, 10 k-points, bands at 40 k-points): 28 to 37 s each on 16 vCPUs, summing to 97 s.", "Together these used 2.5 vCPU-hours."]}}